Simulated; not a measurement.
{"formula": "ScRh5", "space_group": "Cmmm", "property": "electric field gradients and quadrupole couplings", "method": {"name": "r²SCAN", "program": "dft", "known_error": "In our tests on 74 crystals, 83 quadrupole couplings of various elements lay typically 10% from the measured ones, and within 25% four times in five, though small ones can be far off."}, "notes": ["The gradients are for atoms at rest. Vzz is the tensor's principal value of largest size. A coupling is the size of eQVzz/h, for the isotope's tabulated quadrupole moment Q (Stone, IAEA, INDC(NDS)-0833, 2021). A site's number counts its element's sites in the structure's order."], "caution": "Some of these results are doubtful; see the notes after them.", "structure": {"cell": {"a": 3.845, "b": 11.797, "c": 3.831}, "sites": [["Sc", "2a", 0, 0, 0], ["Rh", "2c", 0.5, 0, 0.5], ["Rh", "4i", 0, 0.3293, 0], ["Rh", "4j", 0, 0.1717, 0.5]], "relaxed_in": "r²SCAN", "starting_structure": "a calculated one from the Open Quantum Materials Database"}, "values": {"sites": {"Sc": {"Vzz_1e21_V_per_m2": -0.68, "asymmetry": 0.88, "Vzz_axis": "along b", "isotope": "45Sc", "quadrupole_coupling_size_MHz": 3.62, "highest_NQR_line_MHz": 0.712}, "Rh1": {"Vzz_1e21_V_per_m2": -5.66, "asymmetry": 0.21}, "Rh2": {"Vzz_1e21_V_per_m2": -0.9, "asymmetry": 0.5}, "Rh3": {"Vzz_1e21_V_per_m2": -1.74, "asymmetry": 0.24}}}, "ground_state": {"method": "r²SCAN", "program": "dft", "energy_above_hull_meV_per_atom": 58, "magnetic_order": "none"}, "notes_on_the_results": {"notes": ["At Rh1, Rh2 and Rh3, a coarser mesh of k-points may change the gradient by up to a quarter, or by 0.04 × 10²¹ V/m² where it is small.", "Where the asymmetry is near 1, Vzz's sign and axis say little."]}, "run_times": {"this_property": ["r²SCAN single point with electric field gradients (6 atoms, 4,500 k-points): 17 s on 16 vCPUs (AMD EPYC).", "r²SCAN single point with electric field gradients (6 atoms, 2,112 k-points): 30 s on 4 vCPUs (AMD EPYC).", "Together these used 6.5 vCPU-minutes."]}}